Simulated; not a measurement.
{"formula": "ZrSnO4", "space_group": "I4_1/a", "property": "Seebeck coefficient against doping and temperature", "of": {"carriers": "electrons"}, "method": {"name": "Boltzmann equation at a constant relaxation time, on r²SCAN's bands with spin–orbit coupling", "program": "The DFT code and BoltzTraP2 26.3.1", "known_error": "In our only tests with gaps over 1 eV in r²SCAN, on three oxides and TiCoSb, whose gaps reach 2.2 eV, it fell short of all 14 measured coefficients, typically by a third."}, "notes": ["BoltzTraP2 interpolated the bands from 207 k-points that symmetry leaves distinct, and misses further points near the edges by about 2 meV.", "Each mass is that of one parabolic band with as many electrons and the same conductivity or Seebeck coefficient.", "The values without an axis are for grains of all orientations side by side.", "While one sign of carrier conducts, the coefficient depends on how the relaxation time changes with energy, and not on its length. The second set of values has scattering in proportion to the density of states, which in doped crystals missed measurements by more, nearly always falling short, and sometimes had the wrong sign.", "Doping only moves the Fermi level in the static crystal's bands, which is crude at 10²¹ per cm³. Phonon drag and polarons are left out, and whether the crystal can be so doped or so heated isn't calculated.", "The remaining notes are on the crystal's structure and ground state.", "The gap in r²SCAN is typically 20 to 30% too narrow, by our tests."], "caution": "The crystal's structure or ground state is in some doubt; see the notes after the results.", "values": {"net_doping_per_cm3": [1e+18, 1e+19, 1e+20, 1e+21], "seebeck_coefficient_microvolt_per_K": {"300 K": [-408, -217, -72, -44], "600 K": [-501, -306, -133, -76], "900 K": [-568, -371, -192, -104]}, "seebeck_coefficient_with_scattering_by_density_of_states_microvolt_per_K": {"300 K": [-355, -170, -40, 52], "600 K": [-444, -249, -80, 41], "900 K": [-496, -300, -117, 22]}, "seebeck_coefficient_by_axis_microvolt_per_K": {"a": {"300 K": [-409, -218, -73, -49], "600 K": [-504, -308, -136, -84], "900 K": [-573, -377, -198, -112]}, "c": {"300 K": [-405, -214, -68, -24], "600 K": [-494, -299, -124, -43], "900 K": [-552, -355, -172, -67]}}, "conductivity_over_relaxation_time_1e18_per_ohm_m_s": {"300 K": [0.053, 0.52, 4.7, 28], "600 K": [0.049, 0.48, 4.4, 27], "900 K": [0.043, 0.43, 3.9, 25]}, "conductivity_over_relaxation_time_by_axis_1e18_per_ohm_m_s": {"a": {"300 K": [0.058, 0.57, 5.3, 34], "600 K": [0.054, 0.54, 5.0, 33], "900 K": [0.049, 0.48, 4.5, 30]}, "c": {"300 K": [0.043, 0.42, 3.6, 15], "600 K": [0.038, 0.38, 3.3, 14], "900 K": [0.032, 0.32, 2.8, 13]}}, "fermi_level_above_the_conduction_band_bottom_eV": {"300 K": [-0.06, 0.01, 0.14, 0.46], "600 K": [-0.17, -0.05, 0.12, 0.43], "900 K": [-0.31, -0.13, 0.08, 0.39]}, "conductivity_mass_in_electron_masses": {"300 K": [0.53, 0.54, 0.6, 1.0], "600 K": [0.58, 0.58, 0.63, 1.1], "900 K": [0.65, 0.66, 0.71, 1.1]}, "seebeck_mass_in_electron_masses": {"300 K": [0.51, 0.52, 0.53, 1.5], "600 K": [0.53, 0.53, 0.56, 1.3], "900 K": [0.59, 0.6, 0.64, 1.3]}, "highest_power_factor_over_relaxation_time_1e10_W_per_m_K2_s": {"300 K": 5.5, "600 K": 16, "900 K": 27}, "doping_at_that_power_factor_per_cm3": {"300 K": 1e+21, "600 K": 1e+21, "900 K": 1e+21}, "seebeck_coefficient_at_that_power_factor_microvolt_per_K": {"300 K": -44, "600 K": -76, "900 K": -104}, "with_a_coefficient_of_at_least_100_microvolt_per_K": {"highest_power_factor_over_relaxation_time_1e10_W_per_m_K2_s": {"300 K": 2.9, "600 K": 7.9}, "doping_at_that_power_factor_per_cm3": {"300 K": 3e+19, "600 K": 1e+20}, "seebeck_coefficient_at_that_power_factor_microvolt_per_K": {"300 K": -136, "600 K": -131}}, "gap_of_these_bands_eV": 3.95}, "structure": {"origin_choice": 2, "cell": {"a": 5.088, "c": 10.625}, "sites": [["Zr", "4a", 0, 0.25, 0.125], ["Sn", "4b", 0, 0.25, 0.625], ["O", "16f", 0.2078, 0.0178, 0.2833]], "relaxed_in": "r²SCAN", "starting_structure": "a calculated one from the Open Quantum Materials Database"}, "ground_state": {"method": "r²SCAN", "program": "dft", "energy_above_hull_meV_per_atom": 82, "magnetic_order": "none"}, "notes_on_the_results": {"notes": ["The bands have a gap of 3.95 eV, against a gap of 3.95 eV without spin–orbit coupling.", "Within 0.3 eV of their bottom, the conduction bands have minima at Γ (one valley).", "The highest power factor is sought among the dopings of 10¹⁷ to 10²¹ per cm³ that give the coefficient the carriers' own sign, and leave the Fermi level within 0.5 eV of the gap. At 300, 600 and 900 K it is still rising at one of those limits. At 300 and 600 K its coefficient is under 100 μV/K in size, so the carriers' own conduction of heat would leave a poor thermoelectric.", "The remaining notes are on the crystal's structure and ground state.", "Another structure of this formula, one from Alexandria in space group Cmmm, lies 41 meV per atom below the crystal."]}, "run_times": {"this_property": ["r²SCAN+SOC single point with band energies, 3 runs (12 atoms, 75 k-points): from 11 s (bands at 49 k-points) to 33 s (bands at 167 k-points) on 16 vCPUs (Intel Xeon), summing to 58 s.", "BoltzTraP2, band interpolation and Boltzmann transport (12 atoms, 11 bands, 207 irreducible k-points): 8 s on 4 vCPUs (AMD EPYC).", "BoltzTraP2, band interpolation and search for valleys (12 atoms, 11 bands, 207 irreducible k-points): 4 s on 4 vCPUs (AMD EPYC).", "Together these used 16 vCPU-minutes."]}}